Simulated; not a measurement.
{"formula": "C24H18BrCo2KO8", "space_group": "P-1", "property": "orbital make-up of the electronic states", "method": {"name": "r²SCAN+rVV10, with Löwdin's projections of the states", "program": "our DFT code", "known_error": "In our tests on 61 crystals, our DFT code and VASP agreed within 0.05 eV on a centre and 1 point on a share nine times in ten, but another choice of orbitals often changes a share by 10 to 60% of itself, and typically moves a centre by 0.1 eV, or by 0.3 for an early metal's d and 0.7 for a metal's p."}, "notes": ["Our DFT code projects the states on free atoms' orbitals, made orthogonal by Löwdin's method, and our own script averages over energy, so counts and shares are approximate.", "A shell's centre is the mean energy of the middle 80% of its filled states, over all its element's atoms, and its marks are the means around their 10% and 90% points. Its count includes its share of the bonds, so a formally empty shell has one too.", "What a shell has below the lowest energy that is counted, as in the 2s bands of N, O and F, is left out, so its count can be short.", "Energies are from the valence-band top, and states are counted down to −12 eV, or −17 for K 3p. A shell may have gaps between its marks, so its centre is a mean and needn't be a level. Weight in a distant band can pull a mark far out, and the centre too.", "The shares of the highest filled and the lowest empty state are means over any states that are degenerate with them. Those within 0.3 eV can differ, since a flatter band nearby can outweigh that state.", "The rest of the states lies in shells that aren't named, such as most elements' outer s, or in no orbital, as between the atoms. Most metals' empty p shells aren't projected on, so their neighbours' counts and shares take in part of that weight.", "These states are calculated without spin–orbit coupling, which would split Br 4p.", "The remaining notes are on the crystal's structure and ground state.", "The gap in r²SCAN+rVV10 is typically 20 to 30% too narrow, by our tests."], "values": {"filled_shells": {"K 3p": {"electrons_per_atom": 6.0, "centre_eV": -11.67, "lower_mark_eV": -11.7, "upper_mark_eV": -11.5}, "Co 3d": {"electrons_per_atom": 7.5, "centre_eV": -1.64, "lower_mark_eV": -4.2, "upper_mark_eV": -1.0}, "H 1s": {"electrons_per_atom": 0.6, "centre_eV": -6.74, "lower_mark_eV": -9.6, "upper_mark_eV": -4.3}, "C 2p": {"electrons_per_atom": 2.6, "centre_eV": -5.34, "lower_mark_eV": -9.3, "upper_mark_eV": -1.9}, "O 2p": {"electrons_per_atom": 4.7, "centre_eV": -3.45, "lower_mark_eV": -7.5, "upper_mark_eV": -1.0}, "Br 4p": {"electrons_per_atom": 5.8, "centre_eV": -0.07, "lower_mark_eV": -0.2, "upper_mark_eV": 0.0}}, "shares_within_0.3_eV_of_the_valence_band_top_percent": {"Br 4p": 93, "C 2p": 4, "O 2p": 1, "the rest": 2}, "shares_within_0.3_eV_of_the_conduction_band_bottom_percent": {"C 2p": 49, "Co 3d": 43, "O 2p": 6, "the rest": 2}, "shares_of_the_highest_filled_state_percent": {"Br 4p": 92, "C 2p": 5, "the rest": 2}, "shares_of_the_lowest_empty_state_percent": {"C 2p": 47, "Co 3d": 44, "O 2p": 7, "the rest": 2}}, "structure": {"cell": {"a": 5.896, "b": 7.876, "c": 12.57, "alpha": 77.85, "beta": 80.49, "gamma": 73.7}, "sites": [["K", "1a", 0, 0, 0], ["Co", "2i", 0.177, 0.2967, 0.2863], ["H", "2i", 0.0326, 0.9753, 0.7245], ["H", "2i", 0.0965, 0.6016, 0.8876], ["H", "2i", 0.1503, 0.6171, 0.3513], ["H", "2i", 0.1779, 0.7831, 0.5562], ["H", "2i", 0.2101, 0.2654, 0.5056], ["H", "2i", 0.2377, 0.4306, 0.7109], ["H", "2i", 0.409, 0.8884, 0.6221], ["H", "2i", 0.4561, 0.1884, 0.9264], ["H", "2i", 0.4716, 0.5219, 0.7822], ["C", "2i", 0.0029, 0.1594, 0.4109], ["C", "2i", 0.0142, 0.4442, 0.1549], ["C", "2i", 0.0608, 0.4642, 0.7539], ["C", "2i", 0.0795, 0.0623, 0.322], ["C", "2i", 0.1436, 0.562, 0.2804], ["C", "2i", 0.2075, 0.187, 0.4449], ["C", "2i", 0.2671, 0.4145, 0.1328], ["C", "2i", 0.3331, 0.0298, 0.301], ["C", "2i", 0.3458, 0.4869, 0.2109], ["C", "2i", 0.4105, 0.1075, 0.3769], ["C", "2i", 0.4293, 0.3159, 0.05], ["C", "2i", 0.508, 0.0552, 0.7896], ["O", "2i", 0.2922, 0.0655, 0.7985], ["O", "2i", 0.3232, 0.2566, 0.9884], ["O", "2i", 0.3547, 0.7036, 0.9564], ["O", "2i", 0.3866, 0.8897, 0.1482], ["Br", "1h", 0.5, 0.5, 0.5]], "relaxed_in": "r²SCAN+rVV10", "starting_structure": "a measured one from the Crystallography Open Database"}, "ground_state": {"method": "r²SCAN+rVV10", "program": "our DFT code", "energy_above_hull_meV_per_atom": 212, "magnetic_order": "none"}, "notes_on_the_results": {"notes": ["The highest energy at which K 3p holds most of the states is −11.60 eV, and the next band begins 0.40 eV above that."]}, "run_times": {"this_property": ["Our DFT code, r²SCAN+rVV10 single point with density of states (54 atoms, 60 k-points, 400-point k-mesh for the density of states): 2.6 min on 16 vCPUs (AMD EPYC)."]}}